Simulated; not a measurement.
{"formula": "Cu2ZnGeSe2S2", "space_group": "Pmn2_1", "property": "point defect", "of": {"defect": "Ho on Cu's site"}, "method": {"name": "r²SCAN supercell at one k-point, searched from several starting structures in PBEsol, corrected for its size, and set against HSE06's band edges, with the 4f electrons of Ho held in the core, as many as Ho³⁺ has", "program": "VASP 6.6.1, with our DFT code for the band edges and the permittivity, and pydefect 0.10.1 for the correction", "known_error": "This sort of defect wasn't checked systematically, but donors' levels deeper than 0.1 eV were 0.4 eV from measured ones on average, and anion vacancies' 0.6 eV; any level at which the 4f shell of Ho gains or loses an electron is missing, and so is any charge that needs one; formation energies were 0.5 eV off for Schottky and Frenkel pairs, nearly all in halides, and a like calculation of neutral oxygen vacancies was 0.8 eV off."}, "notes": ["Charges from +2 to 0 were calculated, in a supercell of 64 atoms whose images lie 12.0 Å apart. There, at one mean-value k-point, away from Γ, VASP relaxed eleven defect structures with PBEsol, and then, with r²SCAN, the best at each charge that the defect held. A relaxation stops, often at its first step in the second functional, once it is predicted to gain under 4 meV more in the first or 8 meV in the second, and that gain is counted. One that runs out of steps may have up to 50 meV left. The size correction (after Kumagai and Oba) uses a static permittivity of 10.4 to 11.2 by axis.", "Only the nearest neighbours are listed, so longer bonds may be left out.", "The remaining notes are on the crystal's structure and ground state.", "r²SCAN puts Cu's and Ag's filled d levels too high, so such a compound's gap is typically 0.6 to 1.1 eV too narrow, and can close."], "caution": "Some of these results are doubtful; see the notes after them.", "structure": {"cell": {"a": 7.672, "b": 6.646, "c": 6.309}, "sites": [["Cu", "4b", 0.249, 0.1895, 0], ["Zn", "2a", 0, 0.3541, 0.485], ["Ge", "2a", 0, 0.6616, 0.9889], ["Se", "4b", 0.2479, 0.8385, 0.1195], ["S", "2a", 0, 0.3431, 0.1126], ["S", "2a", 0, 0.6768, 0.6288]], "relaxed_in": "r²SCAN", "starting_structure": "a calculated one from the Materials Project"}, "values": {"host_band_gap_eV": 1.45, "stable_charges": null, "transition_levels": [{"charges": "+2/+1", "above_valence_band_eV": null, "below_conduction_band_eV": null}], "formation_energy_with_fermi_level_at_valence_band_top_eV": {"+2": 1.31, "+1": null}, "formation_energy_with_fermi_level_in_mid_gap_eV": 2.76, "growth_for_these_energies": {"favours_the_defect": "most", "chemical_potentials_from_elements_at_0_K_eV": {"Ho": -4.95, "Cu": -0.2}, "in_equilibrium_with": ["the phases into which the crystal would decompose, in its place", "elemental Ge", "solid GeSe₂ from the Materials Project", "solid ZnS from the Materials Project", "solid Cu₅Ge₂Se₇ (structure by analogy)", "solid Cu₂ZnGeS₄ from our own calculations", "solid Ho₃CuGeS₇ from the Materials Project"]}, "unpaired_electrons_outside_4f_shells": {"+2": 0, "+1": 1}}, "ground_state": {"method": "r²SCAN", "program": "our DFT code", "energy_above_hull_meV_per_atom": 7, "magnetic_order": "none"}, "notes_on_the_results": {"notes": ["Aligned by the mean electrostatic potential, HSE06's valence-band top lies 0.63 eV below r²SCAN's, and its conduction-band bottom 0.19 eV above r²SCAN's, whose gap is 0.64 eV with the supercell's settings. Unless it is said below, a deep level stays put while those edges move, so its depth changes by that edge's shift.", "At a charge of +2, it has 2 S at 2.57 Å and 3 Se at 2.64 to 3.05 Å, where Cu had 2 S at 2.28 Å and 2 Se at 2.41 to 2.45 Å, and lies 0.7 Å off the site. At a charge of 0, it has 2 S at 2.59 Å and 3 Se at 2.69 to 3.03 Å, where Cu had 2 S at 2.28 Å and 2 Se at 2.41 to 2.45 Å, and lies 0.7 Å off the site.", "These energies put the crystal 7 meV per atom above its competing phases of other formulas, which is within the functional's error, so it is taken as level with them, which narrows the chemical potentials' range or fixes them.", "The following capture's numbers are only for information, and aren't settled, since the energy of one of its two charges isn't. At a charge of 0 the defect can capture a hole from the valence-band top, which frees 0.85 eV. The atoms then move, by 4.6 amu^½ Å in mass-weighted distance, and give 0.25 eV to phonons, so the emission peaks at 0.60 eV. Of that relaxation, 0.04 eV is the correction for the cell's size, mostly for the ions' polarisation beyond it. The motion and its forces are only those within the cell. By the forces that set off that motion, the phonons' mean energy is 23 meV, and so the Huang–Rhys factor is 11. That makes the band 0.18 eV wide at half its height in the cold, and 0.28 eV at 300 K. The two states' parabolas cross 0.36 eV up, which is the classical barrier to capture without light. Any error in HSE06's gap passes into these energies. This capture is at the level (+1/0), 0.85 eV above the valence-band top and 0.60 eV below the conduction-band bottom. That isn't among the levels above, since the state at a charge of +1 misses being stable by 0.14 eV where it comes nearest. In that state, with one unpaired electron and 56% of the atoms' spin on two Ge, one Ho, three Se and two S, it has 2 S at 2.56 Å and 3 Se at 2.66 to 3.04 Å, where Cu had 2 S at 2.28 Å and 2 Se at 2.41 to 2.45 Å, and lies 0.6 Å off the site.", "The 4f electrons of Ho are held in the core, so any band edge, level or trapping that they would bring is left out. No run was made at a negative charge, since the search stops where PBEsol shows no level of the defect's own for more electrons, so such a state isn't ruled out.", "The charge +1 misses being stable by 0.14 eV. But its electron is taken to move with the conduction-band bottom from r²SCAN to HSE06, which adds 0.19 eV, while those at 0 aren't, in much the same structure. So it may be stable, and its energy and levels aren't settled. Whether a charge more negative than +1 is stable isn't known, since that turns on an energy that this method can't give.", "These numbers aren't settled, and are only for information. The charges that came out stable are +2 and 0. With the Fermi level at the valence-band top, the formation energy came out at 2.44 eV at a charge of +1 and 3.30 eV at 0. Counted from the valence-band top, the runs put the level (+2/0) at 1.00 eV.", "The supercell's shape and volume were held, and the strain around this Ho reaches its images, so the formation energies may be too high or too low.", "The remaining notes are on the crystal's structure and ground state.", "Learned potentials relaxed some other structures of this formula and put them higher, and DFT didn't calculate them, so one may still be lower."]}, "run_times": {"this_property": ["Our DFT code, r²SCAN single point (16 atoms, 36 k-points): 24 s on 4 vCPUs (Intel Xeon Platinum 8488C).", "Our DFT code, HSE06 single point (16 atoms, 54 k-points): 2.1 min on 16 vCPUs (Intel Xeon).", "Our DFT code, r²SCAN single point with band energies (16 atoms, 64 k-points, bands at 4 k-points): 47 s on 4 vCPUs (Intel Xeon Platinum 8259CL).", "Our DFT code, r²SCAN DFPT Γ-point phonons, permittivity and Born charges with their ground state (16 atoms, 120 k-points, further k-points of its own for the field's response): 3.0 min on 16 vCPUs (AMD EPYC).", "pydefect, finite-size charge corrections, 10 runs: 2 to 3 s each on 4 vCPUs (AMD EPYC), summing to 27 s.", "Its runs, timed or not, include those on the perfect crystal, and any on an element, but not those behind its hull of competing phases."]}}